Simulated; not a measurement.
{"formula": "C13H19N3O2", "space_group": "P2_1", "property": "relaxed structure and formation energy", "method": {"name": "r²SCAN+rVV10", "program": "dft", "known_error": "On molecular and organic crystals with hydrogen in our tests, none with a Hubbard U, it put 14 formation energies 0.1 eV per atom below their measured enthalpies, and made volumes 5% too small, on average. Its competing phases and elements may have used any of our builds. Put on one zero, their energies agreed within 0.13 meV per atom in nine of ten, but about one magnetic run in fifty ended in another state."}, "notes": ["The hull is built from a list of measured and predicted phases of these elements, in the same method. Most of those were relaxed by a learned potential and then loosely by DFT, which in a few left the potential's cell as it was.", "The formation energy leaves out zero-point energy, which matters with so much hydrogen.", "The cohesive energy is relative to free atoms, and not to free molecules.", "An organic compound can lie far above the hull and still keep, since its bonds change only over high barriers.", "The groups are judged by their atoms' distances, and leave out bonds to metals.", "A label such as C1 counts that element's sites, in the structure's order.", "The formation energy is relative to graphite, H₂ molecules, O₂ molecules and N₂ molecules.", "Our list of phases has no other structure of this formula, so none was compared.", "In a crystal of molecules, the gap in r²SCAN+rVV10 was typically 35 to 45% narrower than by G₀W₀ in our tests."], "values": {"formation_energy_eV_per_atom": -0.125, "energy_above_hull_meV_per_atom": 222, "cohesive_energy_eV_per_atom": 4.58, "band_gap_eV": 3.75, "gap_is_direct": false, "least_direct_gap_eV": 3.79, "density_g_per_cm3": 1.34, "volume_Å3_per_atom": 8.34, "magnetic_order": "none", "covalent_groups_of_non_metals_per_formula_unit": {"C13H19N3O2": 1}, "dimensions_of_bonding": 0, "is_polar": true, "nearest_neighbours_Å": {"C–H": 1.09, "N–N": 1.25, "C–O": 1.43, "C–N": 1.46}, "neighbours": {"C1 and C8": "1 H at 1.10 Å, 1 O at 1.43 to 1.44 Å and 2 C at 1.49 to 1.52 Å", "C2 and C3": "1 H at 1.09 Å and 2 C (1 at 1.33 and 1 at 1.49 to 1.50 Å) (C–C–C 123 to 124°)", "C4": "2 H at 1.09 Å (108° apart), 1 N at 1.46 Å and 1 C at 1.52 Å (N–C–C 112°)", "C5": "1 H at 1.09 Å, 2 C at 1.50 and 1.53 Å and 1 N at 1.51 Å", "C6, C9 and C10": "2 H at 1.09 to 1.10 Å (107° apart) and 2 C at 1.52 to 1.54 Å (C–C–C 111 to 112°)", "C7": "1 N at 1.48 Å and 3 C (1 at 1.52, 1 at 1.53 and 1 at 1.54 Å)", "C11": "2 O at 1.43 and 1.44 Å and 2 C at 1.51 and 1.52 Å", "C12 and C13": "3 H at 1.09 Å and 1 C at 1.51 to 1.52 Å", "H1, H2, H3, H4, H5, H6, H7, H8, H9, H10, H11, H12, H13, H14, H15, H16, H17, H18 and H19": "1 C at 1.09 to 1.10 Å", "O1 and O2": "2 C at 1.43 to 1.44 Å (107 to 108° apart)", "N1": "1 N at 1.25 Å and 1 C at 1.51 Å (N–N–C 109°)", "N2": "1 N at 1.35 Å and 2 C at 1.46 and 1.48 Å", "N3": "2 N at 1.25 and 1.35 Å (113° apart)"}, "lowest_mixture_of_other_formulas": [{"formula": "NH3·H2O", "space_group": "Pbca", "share_of_atoms": 0.378, "formation_energy_eV_per_atom": -0.675}, {"formula": "C", "share_of_atoms": 0.311}, {"formula": "CH4", "space_group": "I-43m", "share_of_atoms": 0.203, "formation_energy_eV_per_atom": -0.258, "structure_is_from": "the Materials Project"}, {"formula": "NH3", "space_group": "P2_13", "share_of_atoms": 0.108, "formation_energy_eV_per_atom": -0.365, "structure_is_from": "the Materials Project"}], "energy_above_that_mixture_meV_per_atom": 222}, "structure": {"cell": {"a": 6.093, "b": 11.367, "c": 9.276, "beta": 106.13}, "sites": [["C", "2a", 0.0134, 0, 0.2083], ["C", "2a", 0.0265, 0.2112, 0.1384], ["C", "2a", 0.0781, 0.0992, 0.1225], ["C", "2a", 0.1082, 0.1066, 0.62], ["C", "2a", 0.085, 0.7527, 0.746], ["C", "2a", 0.0871, 0.64, 0.3154], ["C", "2a", 0.1322, 0.6575, 0.6423], ["C", "2a", 0.1609, 0.5349, 0.7098], ["C", "2a", 0.3172, 0.6231, 0.4319], ["C", "2a", 0.3274, 0.6913, 0.5755], ["C", "2a", 0.3501, 0.437, 0.9255], ["C", "2a", 0.4415, 0.4801, 0.0855], ["C", "2a", 0.4703, 0.3276, 0.8922], ["H", "2a", 0.0706, 0.2792, 0.0693], ["H", "2a", 0.1089, 0.0114, 0.6025], ["H", "2a", 0.077, 0.5855, 0.2166], ["H", "2a", 0.0661, 0.7319, 0.2778], ["H", "2a", 0.1645, 0.9571, 0.2816], ["H", "2a", 0.1676, 0.0745, 0.0409], ["H", "2a", 0.1635, 0.4689, 0.6239], ["H", "2a", 0.2732, 0.1315, 0.6946], ["H", "2a", 0.236, 0.8058, 0.797], ["H", "2a", 0.3139, 0.7858, 0.5501], ["H", "2a", 0.3469, 0.5291, 0.4556], ["H", "2a", 0.3565, 0.5619, 0.0995], ["H", "2a", 0.3455, 0.8425, 0.0799], ["H", "2a", 0.3749, 0.996, 0.8892], ["H", "2a", 0.4071, 0.3066, 0.773], ["H", "2a", 0.411, 0.4149, 0.1642], ["H", "2a", 0.4385, 0.2532, 0.9584], ["H", "2a", 0.454, 0.6543, 0.3871], ["H", "2a", 0.4902, 0.6777, 0.6605], ["O", "2a", 0.1097, 0.4113, 0.8924], ["O", "2a", 0.3699, 0.5306, 0.8271], ["N", "2a", 0.088, 0.3298, 0.3603], ["N", "2a", 0.0876, 0.1634, 0.4762], ["N", "2a", 0.1744, 0.2731, 0.4784]], "relaxed_in": "r²SCAN+rVV10", "before_relaxation": {"source": "a measured one from the Crystallography Open Database", "space_group": "P2_1", "cell": {"a": 6.216, "b": 11.695, "c": 9.397, "beta": 105.48}, "sites": [["C", "2a", 0.0069, 0, 0.2055], ["C", "2a", 0.0147, 0.2055, 0.1407], ["C", "2a", 0.0675, 0.0985, 0.1222], ["C", "2a", 0.0885, 0.1041, 0.6166], ["C", "2a", 0.0986, 0.743, 0.7453], ["C", "2a", 0.1052, 0.6374, 0.3218], ["C", "2a", 0.1428, 0.6494, 0.6441], ["C", "2a", 0.1641, 0.5303, 0.7116], ["C", "2a", 0.3261, 0.6136, 0.4367], ["C", "2a", 0.3376, 0.6789, 0.5789], ["C", "2a", 0.3466, 0.4342, 0.9237], ["C", "2a", 0.4417, 0.4755, 0.0803], ["C", "2a", 0.4557, 0.3262, 0.8885], ["H", "2a", 0.052, 0.2712, 0.079], ["H", "2a", 0.091, 0.0208, 0.6041], ["H", "2a", 0.094, 0.5916, 0.23], ["H", "2a", 0.095, 0.7206, 0.296], ["H", "2a", 0.143, 0.9614, 0.267], ["H", "2a", 0.145, 0.0835, 0.046], ["H", "2a", 0.166, 0.4755, 0.6383], ["H", "2a", 0.227, 0.132, 0.683], ["H", "2a", 0.233, 0.7816, 0.787], ["H", "2a", 0.327, 0.7644, 0.56], ["H", "2a", 0.343, 0.5286, 0.457], ["H", "2a", 0.375, 0.5436, 0.094], ["H", "2a", 0.377, 0.8346, 0.089], ["H", "2a", 0.386, 0.9876, 0.903], ["H", "2a", 0.405, 0.3086, 0.779], ["H", "2a", 0.409, 0.4206, 0.147], ["H", "2a", 0.417, 0.2665, 0.94], ["H", "2a", 0.443, 0.6376, 0.395], ["H", "2a", 0.475, 0.6628, 0.649], ["O", "2a", 0.1101, 0.4133, 0.8948], ["O", "2a", 0.3693, 0.5246, 0.826], ["N", "2a", 0.0629, 0.3206, 0.3597], ["N", "2a", 0.0713, 0.1563, 0.4722], ["N", "2a", 0.1495, 0.2662, 0.4765]]}}, "measured": ["Measured at 200 K: a = 6.216 Å, b = 11.695 Å, c = 9.397 Å and β = 105.48° (Journal of Organic Chemistry, 2013; COD 4028436). The relaxed volume is 6.3% smaller. In the measured cell, the relaxed fractional coordinates put every atom but H within 0.17 Å of its measured place, and every H within 0.29 Å. A measured place of H is often rough, above all where it was found with X-rays, which hardly see H and put it too near the atom that it is bonded to."], "notes_on_the_results": {"notes": ["DFT reaches this structure both by itself and after a learned potential has taken the relaxation's first steps. No distortion of lower symmetry was looked for, except any that an order of spins or orbitals brings, so the crystal may be unstable against one.", "Its volume ends 6% smaller than in the measured structure from which it began. The calculation leaves out thermal and zero-point expansion.", "The strongest bonds, judged by their lengths, form separate C₁₃H₁₉O₂N₃ groups, and the shortest contact between those is H–H at 2.03 Å. Between atoms other than H it is C–N at 3.34 Å.", "No moments survive from a start with parallel spins.", "The band gap is indirect, from the zone-boundary point k = (0.5, 0, 0) to the zone-boundary point k = (0, 0, 0.5). The least direct gap lies at the zone-boundary point k = (0.5, 0, 0). Here k is in the reciprocal axes of the conventional cell."]}, "run_times": {"relaxation_and_ground_state": ["The learned potential PET-MAD, first guess at the structure, which DFT may not use (74 atoms): 44 s on 4 vCPUs (Intel Xeon).", "r²SCAN+rVV10 single point, 2 runs (74 atoms, 12 k-points, spin-polarised): 22 to 23 s each on 16 vCPUs (Intel Xeon).", "r²SCAN+rVV10 relaxation, 4 runs (74 atoms): from 24 s (12 k-points, 13 steps) to 70 s (12 k-points, 8 steps) on 16 vCPUs, summing to 2.9 min.", "r²SCAN+rVV10 single point with band energies, 2 runs (74 atoms, 20 k-points): 20 s (bands at 50 k-points) and 25 s (bands at 69 k-points) on 16 vCPUs (AMD EPYC).", "Together these used 73 vCPU-minutes."]}}